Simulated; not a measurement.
{"formula": "CaF2", "space_group": "Fm-3m", "property": "spin–orbit splittings at the band edges", "method": {"name": "r²SCAN with spin–orbit coupling", "program": "dft", "known_error": "In our tests on 11 semiconductors with no atom heavier than tellurium, r²SCAN's split-off energies were typically 5% under the measured ones (in Carrier and Wei, arXiv:cond-mat/0403409), while its gaps are usually too narrow, and its spin splittings have had only one test against measurement (Sakano et al., arXiv:1205.3005)."}, "notes": ["The bands, and so the gap, were made self-consistent with spin–orbit coupling, with no atom moved.", "The crystal has an inversion, which with time reversal keeps every level twofold, so no band's spins are split.", "The remaining notes are on the crystal's structure and ground state.", "The gap of a halide in r²SCAN is typically 25 to 35% too narrow, by our tests."], "caution": "The crystal's structure or ground state is in some doubt; see the notes after the results.", "values": {"r²SCAN_gap_without_the_coupling_eV": 8.03, "r²SCAN_gap_with_the_coupling_eV": 8.03, "valence_top_at": "X", "conduction_bottom_at": "Γ", "valence_spin_splitting_meV": 0, "valence_spin_splitting_coefficient_α_eV_Å": 0, "conduction_spin_splitting_meV": 0, "conduction_spin_splitting_coefficient_α_eV_Å": 0}, "measured": ["The measured band gap is 12.1 eV, at an unstated temperature, taken here to be of the form with space group Fm-3m (quoted by Osanloo et al., Nature Communications, 2021).", "Another published value of the band gap is 11.8 ± 0.1 eV, at 298 K, by two-photon excitation, on a single crystal, taken here to be of the form with space group Fm-3m (quoted by Rodnyi, Physics of the Solid State, 2024).", "A measured gap includes the effects of vibrations and of spin–orbit coupling, which usually narrow it, and an optical one is lower again by the exciton's binding. Where the gap is indirect, a value that isn't said to be direct or indirect may be the lowest direct gap.", "Measured: band gap 12.0 eV (fluorite).", "Measured: band gap 12.11 eV (fluorite, 298 K).", "Measured: band gap 12.0 eV (approximate value)."], "structure": {"cell": {"a": 5.439}, "sites": [["Ca", "4a", 0, 0, 0], ["F", "8c", 0.25, 0.25, 0.25]], "relaxed_in": "r²SCAN", "starting_structure": "a calculated one from the Open Quantum Materials Database"}, "ground_state": {"method": "r²SCAN", "program": "dft", "energy_above_hull_meV_per_atom": 0, "magnetic_order": "none"}, "notes_on_the_results": {"notes": ["Without the coupling, neither edge is a threefold level that lies clear of the other bands, so no split-off energy is given.", "The remaining notes are on the crystal's structure and ground state.", "The crystal's relaxation began in space group Pa-3 with 12 atoms in the primitive cell, and ended within 0.03 Å of the higher symmetry of space group Fm-3m.", "Only estimates put some other structures of this formula higher, so one may still be lower. They rest partly on a stored DFT result in the DFT code's r²SCAN+rVV10, shifted by a fit to the scale of the DFT code's r²SCAN, and partly on a structure that a learned potential relaxed, and DFT didn't."]}, "run_times": {"this_property": ["r²SCAN+SOC single point with band energies (3 atoms, 6×6×6 k-mesh, with a search for the band edges over many further k-points): 6 s on 4 vCPUs (AMD EPYC)."]}}